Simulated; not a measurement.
{"formula": "Hf2ZrRu3", "space_group": "P-3m1", "property": "optical response and colour of a metal", "method": {"name": "r²SCAN", "program": "dft", "known_error": "In our tests on 21 metals, its reflectance near 633 nm missed the measured one by 4 percentage points in the median, but by 19 to 28 in copper, TiN and AuAl₂, and in an earlier test by 38 in VN."}, "notes": ["The spectrum is that of independent particles, without local fields or spin–orbit coupling. The free electrons' damping isn't calculated, but taken as 0.1 eV. The transitions between bands are smeared by 0.1 eV, and their lifetimes, which would smooth peaks and dips, are left out.", "A reflectance is a flat surface's at normal incidence, and the colour is that of its mirror reflection in daylight. They and ε are means over polarisations. The film is free-standing and has that mean ε, and the sunlight is AM1.5G. The sphere is far smaller than the wavelength, and a value for a range is a mean over photon energy. The dip is the lowest clear local minimum from 390 to 750 nm, and its place is only rough.", "The lowest plasmon is taken as the first energy at which ε₁ rises through zero with an ε₂ under 2, or under 5 if that zero is sharp. The strongest peak of energy loss can lie far higher. Over 8 eV ε₁ often grazes zero, so the plasmon can be many eV wide, and another zero could have counted. Its energy hasn't been tested against measurement."], "structure": {"cell": {"a": 4.58, "c": 11.223}, "sites": [["Hf", "1a", 0, 0, 0], ["Hf", "1b", 0, 0, 0.5], ["Hf", "2d", "1/3", "2/3", 0.1655], ["Zr", "2d", "1/3", "2/3", 0.6669], ["Ru", "2c", 0, 0, 0.2488], ["Ru", "2d", "1/3", "2/3", 0.4164], ["Ru", "2d", "1/3", "2/3", 0.9175]], "relaxed_in": "r²SCAN", "starting_structure": "a guess, made by putting other elements into another crystal's structure, and relaxing or resizing it with learned potentials"}, "values": {"unscreened_plasma_energy_of_free_electrons_eV": 4.12, "least_unscreened_plasma_energy_over_polarisations_eV": 3.99, "polarisation_of_plasmon_and_onset": "none, as they are those of the mean ε", "lowest_plasmon_eV": 12.68, "interband_onset_eV": null, "reflectance_percent": {"450 nm": 47, "550 nm": 50, "633 nm": 53, "650 nm": 54}, "permittivity_at_633_nm": {"ε1": 6.6, "ε2": 24}, "dip_in_reflectance": {"wavelength_nm": 440, "reflectance_percent": 46}, "interband_ε2": {"0.5 eV": 22, "0.75 eV": 37, "1 eV": 26, "1.25 eV": 23, "1.5 eV": 22, "2 eV": 23, "3 eV": 18, "5 eV": 16}, "colour_CIELAB": {"L*": 76, "a*": 2, "b*": 4, "C*": 4}, "sunlight_absorbed_by_an_opaque_piece_percent": 47, "daylight_through_a_10_nm_film_percent": 22, "width_of_hyperbolic_range_eV": 0.0, "absorption_of_a_small_sphere_in_water_um2_per_um3": {"400 to 700 nm": 11, "700 to 1350 nm": 4.7}, "mean_interband_ε2_from_800_to_2500_nm": 27}, "ground_state": {"method": "r²SCAN", "program": "dft", "energy_above_hull_meV_per_atom": 0, "magnetic_order": "none"}, "notes_on_the_results": {"notes": ["The free electrons' plasma energy is 4.12 eV (4.2 across c and 4.0 along c). The mean ε₁ first rises through zero at 0.92 eV, but with an ε₂ of 30 that is too damped to count as a plasmon. The lowest zero that is sharp, or has little loss, is the plasmon at 12.68 eV.", "Up to 8 eV, the mean ε₂ of the transitions between bands has local peaks of 39 at 0.7 eV, 26 at 1.8 eV, 23 at 3.9 eV and 14 at 6.3 eV. It is already over 1 at 0.3 eV, the lowest energy that is looked at, so no onset is given. A clear window, in which it stays under 1 just above the plasmon, is looked for only where the plasmon lies under 5 eV.", "The absorption of a small sphere of it in water has no strong, clear peak between 0.5 and 5 eV, but rises to 33 μm² per μm³ by 5 eV. The sphere's plasmon needs ε₁ near −3.5 and a small ε₂."]}, "run_times": {"this_property": ["r²SCAN single point with independent-particle optics (12 atoms, 400 k-points, 235 bands, k·p interpolation between the k-points): 3.1 min on 4 vCPUs (AMD EPYC)."]}}